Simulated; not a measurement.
{"formula": "BaLu2Te4", "space_group": "Pnma", "property": "phonon spectrum", "method": {"name": "harmonic phonons by finite displacements in r²SCAN+rVV10", "program": "The DFT code for the forces and phonopy 4.13 for the interpolation, with our own scripts for the force constants and sums", "known_error": "In our tests of r²SCAN on insulators without moments, the highest optical frequency at Γ, without any longitudinal shift, was typically 1.3% from the measured one (91 crystals) and the entropy at 298 K 1.2% (62), with nine in ten within about 6 and 4%, but one soft polar mode was 30% too low."}, "notes": ["The force constants are from frozen waves at 8 distinct wavevectors, on a superlattice that is at least 8 Å across.", "The LO–TO splitting is from Born charges and ε∞ found by perturbation theory with r²SCAN.", "The optical frequencies at Γ are without the shift of the longitudinal modes.", "On a superlattice under 10 Å across the displacements may be off by 5% or more, since it has few of the long waves on which they rest.", "The sums over the modes are given whether or not the crystal survives to each temperature, and leave out anharmonicity and thermal expansion.", "An instability between the calculated wavevectors could be missed, as could a weak one to a uniform strain.", "The Debye temperature is that of a Debye spectrum with the same mean frequency, and can lie far from the usual one, which rests on the sound waves.", "The dispersion's lines are in the reciprocal axes of the conventional cell, and run from Γ up to the wave that doubles the primitive cell. A point with * is interpolated, which is least sure for the lowest branches, and can make a real mode imaginary. At ζ = 0 the longitudinal modes have their shift for that direction. On a superlattice under 10 Å across, a low mode with * can be off by half or more, as one was in our test of HfVGe.", "Wavevectors q are in the reciprocal axes of the conventional cell.", "The values leave out spin–orbit coupling.", "The remaining notes are on the crystal's structure and ground state.", "Without spin–orbit coupling, a narrow gap in r²SCAN+rVV10 of a compound of Sb, Te, Hg or Tl can be too wide as well as too narrow.", "With spin–orbit coupling a gap in r²SCAN+rVV10 is usually too narrow, so it needn't be nearer the real one than the gap without."], "caution": "The crystal's structure or ground state is in some doubt; see the notes after the results.", "structure": {"cell": {"a": 13.57, "b": 4.386, "c": 15.948}, "sites": [["Ba", "4c", 0.238, 0.25, 0.1704], ["Lu", "4c", 0.0572, 0.25, 0.3902], ["Lu", "4c", 0.0815, 0.25, 0.9037], ["Te", "4c", 0.0907, 0.25, 0.575], ["Te", "4c", 0.2962, 0.25, 0.8438], ["Te", "4c", 0.3748, 0.25, 0.5284], ["Te", "4c", 0.4718, 0.25, 0.2843]], "relaxed_in": "r²SCAN+rVV10", "starting_structure": "a measured one from the Crystallography Open Database"}, "values": {"has_imaginary_modes": false, "highest_frequency_cm-1": 172, "optical_frequencies_at_gamma_cm-1": [31, 33, 33, 36, 38, 39, 42, 43, 46, 47, 47, 48, 49, 52, 53, 54, 58, 64, 66, 66, 68, 71, 72, 73, 73, 74, 76, 78, 82, 83, 87, 87, 88, 92, 92, 95, 95, 97, 98, 100, 100, 100, 101, 102, 103, 105, 106, 106, 106, 110, 113, 113, 113, 114, 114, 114, 117, 117, 118, 120, 121, 121, 122, 124, 125, 128, 131, 131, 132, 137, 137, 142, 143, 144, 146, 148, 148, 157, 157, 157, 162], "highest_longitudinal_frequency_at_gamma_cm-1": 172, "frequencies_at_zone_boundary_cm-1": {"q = (0, 0, 1/2)": [18, 18, 21, 21, 35, 35, 39, 39, 40, 40, 42, 42, 46, 46, 47, 47, 47, 47, 60, 60, 65, 65, 66, 66, 70, 70, 72, 72, 78, 78, 80, 80, 85, 85, 88, 88, 92, 92, 98, 98, 98, 98, 100, 100, 101, 101, 104, 104, 106, 106, 106, 106, 111, 111, 112, 112, 114, 114, 116, 116, 118, 118, 120, 120, 121, 121, 125, 125, 131, 131, 134, 134, 138, 138, 144, 144, 147, 147, 150, 150, 154, 154, 168, 168], "q = (1/2, 0, 0)": [21, 21, 22, 22, 36, 36, 39, 39, 39, 39, 42, 42, 42, 42, 49, 49, 54, 54, 56, 56, 68, 68, 68, 68, 70, 70, 70, 70, 73, 73, 76, 76, 82, 82, 91, 91, 94, 94, 96, 96, 99, 99, 100, 100, 102, 102, 102, 102, 104, 104, 106, 106, 111, 111, 114, 114, 115, 115, 118, 118, 118, 118, 120, 120, 123, 123, 128, 128, 129, 129, 133, 133, 137, 137, 141, 141, 146, 146, 153, 153, 159, 159, 161, 161], "q = (1/2, 0, 1/2)": [28, 28, 28, 28, 30, 30, 31, 31, 46, 46, 46, 46, 48, 48, 48, 48, 50, 50, 53, 53, 64, 64, 66, 66, 68, 68, 70, 70, 74, 74, 76, 76, 86, 86, 88, 88, 96, 96, 97, 97, 98, 98, 100, 100, 102, 102, 103, 103, 105, 105, 106, 106, 111, 111, 114, 114, 115, 115, 116, 116, 118, 118, 120, 120, 126, 126, 128, 128, 131, 131, 132, 132, 137, 137, 137, 137, 149, 149, 150, 150, 161, 161, 163, 163], "q = (1/2, 1/2, 0)": [49, 49, 49, 49, 55, 55, 55, 55, 59, 59, 59, 59, 60, 60, 60, 60, 65, 65, 65, 65, 68, 68, 68, 68, 71, 71, 71, 71, 81, 81, 81, 81, 87, 87, 87, 87, 89, 89, 89, 89, 102, 102, 102, 102, 108, 108, 108, 108, 114, 114, 114, 114, 118, 118, 118, 118, 120, 120, 120, 120, 124, 124, 124, 124, 126, 126, 126, 126, 130, 130, 130, 130, 133, 133, 133, 133, 140, 140, 140, 140, 147, 147, 147, 147], "q = (0, 1/2, 0)": [50, 50, 52, 52, 53, 53, 54, 54, 57, 57, 58, 58, 59, 59, 61, 61, 63, 63, 66, 66, 67, 67, 72, 72, 73, 73, 74, 74, 78, 78, 82, 82, 83, 83, 84, 84, 87, 87, 92, 92, 104, 104, 106, 106, 108, 108, 110, 110, 115, 115, 115, 115, 117, 117, 118, 118, 119, 119, 121, 121, 123, 123, 124, 124, 125, 125, 126, 126, 130, 130, 132, 132, 132, 132, 133, 133, 138, 138, 140, 140, 147, 147, 148, 148], "q = (0, 1/2, 1/2)": [51, 51, 52, 52, 54, 54, 55, 55, 55, 55, 58, 58, 58, 58, 59, 59, 60, 60, 66, 66, 68, 68, 72, 72, 73, 73, 77, 77, 77, 77, 80, 80, 82, 82, 84, 84, 88, 88, 92, 92, 105, 105, 107, 107, 109, 109, 110, 110, 113, 113, 115, 115, 116, 116, 118, 118, 120, 120, 121, 121, 122, 122, 125, 125, 126, 126, 126, 126, 130, 130, 131, 131, 131, 131, 133, 133, 138, 138, 140, 140, 147, 147, 148, 148], "q = (1/2, 1/2, 1/2)": [51, 51, 51, 51, 53, 53, 53, 53, 57, 57, 57, 57, 60, 60, 60, 60, 63, 63, 63, 63, 70, 70, 70, 70, 72, 72, 72, 72, 81, 81, 81, 81, 87, 87, 87, 87, 89, 89, 89, 89, 103, 103, 103, 103, 108, 108, 108, 108, 114, 114, 114, 114, 117, 117, 117, 117, 121, 121, 121, 121, 124, 124, 124, 124, 127, 127, 127, 127, 130, 130, 130, 130, 132, 132, 132, 132, 140, 140, 140, 140, 148, 148, 148, 148]}, "dispersion_cm-1": {"(ζ, 0, 0)": {"ζ = 0": [0, 0, 0, 31, 33, 33, 35, 38, 39, 42, 43, 46, 47, 47, 48, 49, 52, 53, 54, 58, 64, 66, 66, 68, 71, 72, 73, 73, 74, 76, 79, 82, 83, 87, 88, 90, 92, 95, 95, 95, 97, 98, 99, 100, 101, 101, 102, 103, 105, 106, 106, 106, 110, 113, 113, 114, 114, 114, 116, 117, 117, 118, 120, 121, 121, 122, 124, 125, 127, 131, 132, 137, 137, 141, 143, 144, 146, 148, 148, 156, 157, 157, 161, 162], "ζ = 1/4*": [11, 12, 21, 29, 30, 34, 36, 38, 39, 41, 42, 46, 46, 48, 48, 51, 52, 54, 55, 60, 62, 66, 67, 68, 70, 70, 72, 72, 74, 75, 76, 79, 83, 86, 88, 89, 94, 94, 96, 98, 98, 99, 99, 99, 100, 100, 102, 103, 104, 106, 106, 107, 110, 112, 113, 114, 114, 115, 118, 118, 119, 119, 120, 121, 121, 122, 125, 126, 128, 131, 133, 134, 139, 139, 141, 143, 146, 146, 150, 155, 157, 158, 161, 162], "ζ = 1/2": [21, 21, 22, 22, 36, 36, 39, 39, 39, 39, 42, 42, 42, 42, 49, 49, 54, 54, 56, 56, 68, 68, 68, 68, 70, 70, 70, 70, 73, 73, 76, 76, 82, 82, 91, 91, 94, 94, 96, 96, 99, 99, 100, 100, 102, 102, 102, 102, 104, 104, 106, 106, 111, 111, 114, 114, 115, 115, 118, 118, 118, 118, 120, 120, 123, 123, 128, 128, 129, 129, 133, 133, 137, 137, 141, 141, 146, 146, 153, 153, 159, 159, 161, 161]}, "(0, ζ, 0)": {"ζ = 0": [0, 0, 0, 31, 33, 33, 35, 38, 39, 42, 43, 46, 47, 47, 48, 49, 52, 53, 54, 58, 64, 66, 66, 68, 71, 72, 73, 73, 74, 76, 79, 82, 83, 87, 87, 88, 92, 92, 95, 95, 97, 98, 99, 100, 100, 101, 102, 103, 105, 106, 106, 106, 110, 113, 113, 114, 114, 114, 115, 117, 118, 120, 121, 121, 122, 124, 125, 127, 131, 131, 132, 137, 137, 142, 143, 144, 147, 148, 148, 157, 157, 157, 161, 162], "ζ = 1/4*": [34, 38, 42, 43, 44, 46, 47, 50, 51, 52, 54, 55, 55, 56, 58, 58, 60, 63, 63, 63, 68, 69, 71, 71, 74, 75, 77, 79, 80, 82, 83, 84, 85, 86, 87, 88, 89, 90, 92, 93, 93, 95, 96, 96, 102, 105, 105, 106, 106, 109, 109, 111, 112, 114, 114, 115, 116, 118, 121, 123, 123, 125, 125, 125, 125, 126, 127, 127, 128, 131, 131, 134, 136, 136, 137, 140, 141, 142, 143, 145, 146, 146, 149, 155], "ζ = 1/2": [50, 50, 52, 52, 53, 53, 54, 54, 57, 57, 58, 58, 59, 59, 61, 61, 63, 63, 66, 66, 67, 67, 72, 72, 73, 73, 74, 74, 78, 78, 82, 82, 83, 83, 84, 84, 87, 87, 92, 92, 104, 104, 106, 106, 108, 108, 110, 110, 115, 115, 115, 115, 117, 117, 118, 118, 119, 119, 121, 121, 123, 123, 124, 124, 125, 125, 126, 126, 130, 130, 132, 132, 132, 132, 133, 133, 138, 138, 140, 140, 147, 147, 148, 148]}, "(0, 0, ζ)": {"ζ = 0": [0, 0, 0, 31, 33, 33, 35, 38, 39, 42, 43, 46, 47, 47, 48, 49, 52, 53, 55, 58, 64, 66, 66, 68, 71, 72, 73, 73, 74, 76, 79, 82, 83, 87, 87, 88, 92, 92, 95, 95, 97, 98, 99, 100, 101, 102, 103, 105, 106, 106, 106, 107, 110, 113, 113, 113, 114, 114, 114, 117, 118, 118, 120, 121, 121, 122, 124, 125, 131, 131, 132, 136, 137, 142, 143, 144, 147, 147, 148, 148, 157, 157, 162, 172], "ζ = 1/4*": [9, 11, 18, 26, 29, 35, 37, 39, 41, 42, 43, 46, 47, 47, 47, 48, 49, 50, 54, 60, 65, 66, 66, 67, 70, 72, 72, 73, 76, 79, 80, 81, 83, 85, 88, 89, 91, 91, 96, 97, 98, 98, 100, 100, 100, 102, 104, 105, 105, 106, 106, 106, 110, 112, 112, 113, 114, 114, 115, 117, 118, 118, 120, 121, 121, 122, 124, 125, 131, 131, 133, 136, 137, 140, 143, 145, 147, 147, 148, 151, 154, 156, 165, 171], "ζ = 1/2": [18, 18, 21, 21, 35, 35, 39, 39, 40, 40, 42, 42, 46, 46, 47, 47, 47, 47, 60, 60, 65, 65, 66, 66, 70, 70, 72, 72, 78, 78, 80, 80, 85, 85, 88, 88, 92, 92, 98, 98, 98, 98, 100, 100, 101, 101, 104, 104, 106, 106, 106, 106, 111, 111, 112, 112, 114, 114, 116, 116, 118, 118, 120, 120, 121, 121, 125, 125, 131, 131, 134, 134, 138, 138, 144, 144, 147, 147, 150, 150, 154, 154, 168, 168]}}, "density_of_states": {"bin_width_cm-1": 10, "percent_of_modes": [0, 0, 1, 3, 6, 10, 8, 8, 8, 7, 9, 10, 12, 9, 6, 2, 0]}, "mean_frequency_cm-1": 96, "mean_frequency_by_element_cm-1": {"Ba": 81, "Lu": 92, "Te": 101}, "debye_temperature_of_the_mean_frequency_K": 183, "widest_gap_cm-1": 0, "zero_point_energy_meV_per_atom": 17.8, "vibrational_free_energy_meV_per_atom": {"50 K": 16, "100 K": 9, "200 K": -22, "298 K": -65, "600 K": -240, "1000 K": -532}, "vibrational_entropy_J_per_K_mol_atoms": {"50 K": 8.5, "100 K": 20.9, "200 K": 36.7, "298 K": 46.4, "600 K": 63.6, "1000 K": 76.3}, "isochoric_heat_capacity_J_per_K_mol_atoms": {"50 K": 14.0, "100 K": 21.1, "200 K": 23.9, "298 K": 24.5, "600 K": 24.8, "1000 K": 24.9}, "isochoric_specific_heat_at_298_K_J_per_g_K": 0.172, "mean_on_site_force_constant_N_per_m": {"Ba": 58, "Lu": 101, "Te": 85}, "rms_displacement_along_one_axis_at_298_K_Å": {"Ba": 0.107, "Lu": 0.099, "Te": 0.099}, "rms_displacement_along_one_axis_at_0_K_Å": {"Ba": 0.041, "Lu": 0.036, "Te": 0.039}, "rms_displacement_by_axis_at_298_K_Å": {"Ba": {"a": 0.111, "b": 0.098, "c": 0.111}, "Lu": {"a": 0.103, "b": 0.097, "c": 0.098}, "Te": {"a": 0.1, "b": 0.096, "c": 0.101}}}, "ground_state": {"method": "r²SCAN+rVV10", "program": "dft", "energy_above_hull_meV_per_atom": 0, "magnetic_order": "none"}, "notes_on_the_results": {"notes": ["The zone's boundary is listed only where a wave doubles the cell. The softest mode there has 51% of its kinetic energy on Te, 37% on Lu and 13% on Ba, and moves the atoms mostly along a.", "The spectrum has no gap wider than 6 cm⁻¹.", "The remaining notes are on the crystal's structure and ground state.", "The ground state's band edges weren't searched for again with spin–orbit coupling, so its gap with that may be too wide."]}, "run_times": {"this_property": ["r²SCAN+rVV10 single point, 115 runs: from 26 s (28 atoms, 64 k-points) to 8.9 min (56 atoms, 32 k-points) on 16 vCPUs, summing to 5.6 h.", "r²SCAN DFPT permittivity and Born charges with their ground state (28 atoms, 24 k-points, further k-points of its own for the field's response): 2.6 min on 16 vCPUs (AMD EPYC).", "phonopy, phonon spectrum and thermal properties from given force constants (28 atoms): 4 s on 4 vCPUs (AMD EPYC).", "phonopy, phonon density of states from given force constants (28 atoms): 2 s on 4 vCPUs (AMD EPYC).", "phonopy, phonon dispersion from given force constants (28 atoms): 2 s on 4 vCPUs (AMD EPYC).", "Together these used 90 vCPU-hours."]}}